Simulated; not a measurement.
{"formula": "Y4AgInO", "space_group": "Cmcm", "property": "optical response and colour of a metal", "method": {"name": "r²SCAN", "program": "dft", "known_error": "In our tests on 21 metals, its reflectance near 633 nm missed the measured one by 4 percentage points in the median, but by 19 to 28 in copper, TiN and AuAl₂, and in an earlier test by 38 in VN."}, "notes": ["The spectrum is that of independent particles, without local fields or spin–orbit coupling. The free electrons' damping isn't calculated, but taken as 0.1 eV. The transitions between bands are smeared by 0.1 eV, and their lifetimes, which would smooth peaks and dips, are left out.", "A reflectance is a flat surface's at normal incidence, and the colour is that of its mirror reflection in daylight. They and ε are means over polarisations. The film is free-standing and has that mean ε, and the sunlight is AM1.5G. The sphere is far smaller than the wavelength, and a value for a range is a mean over photon energy. The dip is the lowest clear local minimum from 390 to 750 nm, and its place is only rough.", "The remaining notes are on the crystal's structure and ground state.", "r²SCAN puts Cu's and Ag's filled d levels too high, so such a compound's gap is typically 0.6 to 1.1 eV too narrow, and can close."], "caution": "Some of these results are doubtful; see the notes after them.", "values": {"unscreened_plasma_energy_of_free_electrons_eV": null, "polarisation_of_plasmon_and_onset": "none, as they are those of the mean ε", "lowest_plasmon_eV": null, "interband_onset_eV": null, "reflectance_percent": {"450 nm": 49, "550 nm": 53, "633 nm": 55, "650 nm": 55}, "permittivity_at_633_nm": {"ε1": -2.3, "ε2": 18}, "dip_in_reflectance": {"wavelength_nm": 390, "reflectance_percent": 36}, "interband_ε2": {"0.5 eV": 17, "0.75 eV": 37, "1 eV": 35, "1.25 eV": 32, "1.5 eV": 26, "2 eV": 17, "3 eV": 6.9, "5 eV": 4.8}, "plasmonic_quality_−ε1/ε2_at_633_nm": 0.13, "colour_CIELAB": {"L*": 78, "a*": -1, "b*": 5, "C*": 5}, "sunlight_absorbed_by_an_opaque_piece_percent": 46, "daylight_through_a_10_nm_film_percent": 29, "width_of_hyperbolic_range_eV": 0.0, "absorption_of_a_small_sphere_in_water_um2_per_um3": {"400 to 700 nm": 23, "700 to 1350 nm": 4.8}, "mean_interband_ε2_from_800_to_2500_nm": 31}, "structure": {"cell": {"a": 6.671, "b": 15.201, "c": 6.673}, "sites": [["Y", "4c", 0, 0.065, 0.25], ["Y", "4c", 0, 0.4184, 0.25], ["Y", "8d", 0.25, 0.25, 0], ["Ag", "4c", 0, 0.8788, 0.25], ["In", "4c", 0, 0.6171, 0.25], ["O", "4c", 0, 0.2567, 0.25]], "relaxed_in": "r²SCAN", "starting_structure": "a calculated one from the Alexandria database"}, "ground_state": {"method": "r²SCAN", "program": "dft", "energy_above_hull_meV_per_atom": 86, "magnetic_order": "none"}, "notes_on_the_results": {"notes": ["In this method it is a semimetal, whose few free carriers depend on how the Fermi level is smeared. Their plasma energy comes out about 1.0 eV (0.9 along a, 1.1 along b and 0.9 along c), which is too rough to count as a value, and the plasmon gets none either.", "Up to 8 eV, the mean ε₂ of the transitions between bands has local peaks of 40 at 0.9 eV and 5.5 at 5.2 eV. It is already over 1 at 0.3 eV, the lowest energy that is looked at, so no onset is given.", "At 633 nm, depending on the polarisation, it reflects 55% along a, 57% along b and 52% along c, a contrast of 4 points by the unrounded values.", "Between 0.5 and 5 eV, a small sphere of it in water absorbs with its most prominent peak at 4.68 eV, where its cross-section for each volume is 78 μm² per μm³ and ε is −0.92 + 4.2i for the polarisation that absorbs most. The sphere's plasmon needs ε₁ near −3.5 and a small ε₂.", "From 5.21 eV to 6.68 eV, ε₁ is negative for one polarisation and positive for another, and that is the widest of several such stretches. But to count as hyperbolic it has to be larger in size than ε₂ in both, and no such range is 0.05 eV wide. Within that stretch it comes nearest at 5.40 eV, where ε is −0.39 + 6.0i along a, 0.80 + 4.0i along b and −0.74 + 5.1i along c."]}, "run_times": {"this_property": ["r²SCAN single point with independent-particle optics (14 atoms, 200 k-points, 100-point k-mesh for the optics, 217 bands, k·p interpolation between the k-points): 7.4 min on 4 vCPUs (Intel Xeon)."]}}